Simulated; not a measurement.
{"material": "amorphous Sn₅₁Zn₄₉ oxide", "nominal_atomic_percent": {"O": 60.16, "Sn": 20.32, "Zn": 19.52}, "how_its_cells_were_made": "The learned potential PET-MAD-S 1.6 cooled 6 melts of about 98 atoms (starting temperature 3300 to 3700 K) at 73 to 82 K/ps, with its pressure corrected to DFT's, to 45% of their starting temperature, and then to 300 K in a few ps. VASP, in r²SCAN+rVV10 without spin, then relaxed each glass's atoms and volume at 0 K. Springs kept the hot anions from pairing. So fast a quench leaves more disorder than a real glass has, and the composition may really crystallise or unmix.", "cell": "Number 1 of 6. One cell's values scatter about the glass's.", "atoms_in_the_cell": {"O": 59, "Sn": 20, "Zn": 19}, "structure": {"method": "A learned potential's quench, last relaxed in r²SCAN+rVV10 by our DFT code.", "cubic_cell_side_angstrom": 10.669, "positions_angstrom": {"O": [[2.93, 1.19, 1.52], [2.97, 9.05, 1.14], [4.0, 9.42, 8.87], [4.28, 7.41, 3.27], [4.23, 3.61, 1.78], [9.6, 8.33, 10.62], [1.54, 3.53, 0.71], [5.54, 8.79, 0.51], [0.77, 3.88, 7.18], [7.07, 8.64, 4.57], [6.25, 5.6, 1.84], [4.14, 0.12, 6.19], [2.75, 6.04, 6.79], [10.39, 7.01, 7.98], [6.16, 3.63, 10.08], [2.04, 7.28, 9.53], [0.85, 2.05, 9.06], [0.66, 6.38, 1.17], [3.65, 2.95, 6.31], [7.22, 10.28, 6.52], [1.47, 9.39, 7.55], [7.1, 8.87, 8.64], [9.39, 10.42, 2.6], [0.17, 1.49, 1.57], [4.87, 7.79, 6.46], [6.69, 2.27, 6.34], [8.12, 10.65, 10.47], [7.46, 4.24, 4.65], [7.89, 6.45, 10.14], [5.61, 4.69, 7.21], [9.33, 1.52, 7.43], [7.31, 2.54, 2.05], [7.62, 8.52, 1.99], [4.52, 10.01, 3.28], [4.96, 2.0, 4.28], [2.37, 5.64, 3.54], [9.21, 6.95, 3.69], [8.49, 4.19, 7.68], [4.76, 5.12, 4.41], [3.44, 6.1, 0.73], [9.51, 4.8, 2.15], [10.54, 4.89, 9.73], [1.81, 2.65, 4.03], [1.62, 1.33, 6.51], [5.08, 6.67, 9.38], [3.02, 4.34, 9.15], [3.38, 1.7, 9.35], [0.81, 10.19, 10.29], [1.91, 0.08, 3.94], [5.43, 1.18, 0.58], [0.02, 5.45, 5.07], [10.04, 10.19, 5.05], [9.69, 9.68, 8.08], [2.64, 8.38, 5.21], [6.57, 1.36, 8.85], [0.84, 8.25, 3.18], [7.91, 6.73, 6.63], [9.9, 2.35, 4.57], [9.02, 2.69, 10.3]], "Sn": [[6.81, 8.31, 6.6], [9.97, 3.27, 8.61], [8.0, 0.06, 8.33], [5.57, 3.7, 5.51], [3.37, 9.12, 6.97], [3.87, 7.92, 10.37], [2.4, 2.81, 7.88], [4.34, 5.53, 2.41], [7.25, 1.93, 0.15], [0.39, 8.49, 9.16], [0.1, 0.08, 6.81], [3.08, 1.41, 5.01], [7.49, 8.46, 10.64], [0.41, 6.27, 3.16], [0.09, 0.89, 3.54], [2.7, 8.99, 3.17], [8.84, 8.85, 3.64], [1.65, 1.27, 0.06], [3.52, 6.58, 5.07], [1.73, 5.37, 10.46]], "Zn": [[6.71, 3.42, 8.18], [4.37, 10.45, 1.38], [5.45, 2.17, 2.42], [8.44, 2.69, 5.7], [10.19, 3.32, 1.17], [8.66, 6.15, 8.31], [5.93, 0.63, 5.56], [0.82, 5.94, 6.9], [0.6, 3.62, 5.17], [7.64, 4.43, 2.66], [4.88, 0.42, 9.32], [4.27, 3.17, 10.47], [6.2, 5.54, 10.54], [2.47, 2.98, 2.31], [9.87, 10.22, 0.74], [5.88, 8.58, 2.91], [9.51, 6.08, 0.51], [8.63, 5.75, 5.15], [4.2, 5.65, 8.05]]}}, "density": {"method": "The volume that VASP's r²SCAN+rVV10 gave after the learned potential's quench.", "known_error": "It was 4% from the measured density (root mean square) in 45 oxide glasses and dense films.", "g_per_cm3": 6.24}, "thermal_conductivity": {"method": "Calculated by the harmonic theory of Allen and Feldman, in r²SCAN+rVV10 without spin, by our plane-wave PAW DFT code. That relaxed the cell's atoms again at its volume, to 0.003 eV/Å, and found its force constants by perturbation theory, at 500 eV and Γ. They were interpolated to 4×4×4 wavevectors, with the long-ranged forces of the Born charges. A mode's diffusivity sums its couplings to the others by the heat flux, and we gave that sum's delta function a Gaussian's standard deviation of 1 meV, which is four spacings of the lower half of the modes. The modes have Bose–Einstein statistics, and the structure is frozen at every temperature. Anharmonicity, the long free paths of sound waves, any electrons' heat and a film's interfaces are left out.", "known_error": "It usually reads low, and it failed its check on films. For about 55 bulk oxide glasses at room temperature, it gave a median 0.8 of the measured value, and 0.65 to 1.1 for eight in ten. About a quarter of those were measured as diffusivities, which we multiplied by our own heat capacities. For 19 oxide and nitride films the median was 0.8 too, but that range was 0.5 to 1.6, and it predicted the changes between one laboratory's films no better than assuming none. In–Zn and In–Ga–Zn oxides read 0.45 to 0.75, and no oxide of Hf or Zr could be checked. Other temperatures are nearly unchecked, and the cold values can be much lower still, as Si₃N₄'s was at 100 K.", "at_300_k_w_per_m_k": 0.811, "along_x_y_and_z_at_300_k_w_per_m_k": [0.829, 0.77, 0.835], "by_temperature_w_per_m_k": {"100 K": 0.465, "150 K": 0.606, "200 K": 0.701, "250 K": 0.766, "300 K": 0.811, "400 K": 0.866, "500 K": 0.896, "600 K": 0.914}}, "dielectric_response": {"method": "Perturbation theory in r²SCAN+rVV10 by our DFT code, on a shifted 2×2×2 mesh, with the ions' part from the harmonic modes at Γ. One soft mode can dominate that part in a cell.", "known_error": "These weren't themselves checked against measurements. In 356 oxide cells both constants were a median 2% above those of a method in VASP, whose static constant erred by about 25% against measured oxides. That one was 1.6 to 1.8 times too high for five of nine films with much La or Zr, and only 0.4 to 0.6 of the four highest measured constants, those of Nb₂O₅, SrTa₂O₆, LaLuO₃ and a bismuth borate.", "electronic_dielectric_constant": 4.29, "static_dielectric_constant": 13.9, "mean_born_charges_e": {"O": -2.07, "Sn": 4.04, "Zn": 2.18}}, "run_times": ["r²SCAN+rVV10 relaxation, perturbation theory with a field and Allen–Feldman sums in our DFT code (98 atoms): 705 s on 16 vCPUs (AMD EPYC)."]}